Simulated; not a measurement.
{"formula": "Sc2In4O9", "space_group": "P-3c1", "property": "point defect", "of": {"defect": "Mg on In's site", "site": ["In", "4d", "1/3", "2/3", 0.3096]}, "method": {"name": "HSE06 supercell at one k-point, with the atoms held where r²SCAN left them after a search in PBEsol, and corrected for its size", "program": "VASP 6.6.1, with our DFT code for the band gap and the permittivities, and pydefect 0.10.1 for the correction", "known_error": "Only two deep acceptors' levels were checked, which were 0.06 and 0.13 eV deeper than measured; it binds localised holes less deeply than our study in r²SCAN, by up to 2 eV in the widest gaps."}, "notes": ["Only the nearest neighbours are listed, so longer bonds may be left out.", "The remaining notes are on the crystal's structure and ground state.", "The gap in r²SCAN is typically 20 to 30% too narrow, by our tests."], "caution": "Some of these results are doubtful; see the notes after them.", "values": {"host_band_gap_eV": 4.01, "stable_charges": null, "transition_levels": [{"charges": "+2/0", "above_valence_band_eV": null, "below_conduction_band_eV": null}, {"charges": "0/-1", "above_valence_band_eV": null, "below_conduction_band_eV": null}]}, "structure": {"cell": {"a": 5.441, "c": 14.524}, "sites": [["Sc", "4c", 0, 0, 0.1448], ["In", "4d", "1/3", "2/3", 0.0233], ["In", "4d", "1/3", "2/3", 0.3096], ["O", "6f", 0.2903, 0, 0.25], ["O", "12g", 0.0359, 0.3604, 0.9161]], "relaxed_in": "r²SCAN", "starting_structure": "a calculated one from the Alexandria database"}, "ground_state": {"method": "r²SCAN", "program": "our DFT code", "energy_above_hull_meV_per_atom": 41, "magnetic_order": "none"}, "notes_on_the_results": {"notes": ["Charges from +3 to −1 were calculated, in a supercell of 120 atoms whose images lie 10.9 Å apart. There, at one mean-value k-point, away from Γ, VASP relaxed 20 defect structures with PBEsol, and then, with r²SCAN, the best at each charge that the defect held. A relaxation stops, often at its first step in the second functional, once it is predicted to gain under 4 meV more in the first or 8 meV in the second, and that gain is counted. One that runs out of steps may have up to 50 meV left. The size correction (after Kumagai and Oba) uses a static permittivity of 13.3 to 15.8 by axis. Of two sites it is on the one that is lowest at a charge of −1, by 0.10 eV in PBEsol. Its other charges were started only there, and on another site its levels may differ.", "VASP then ran HSE06 on four of the defect's structures and on the perfect cell, with the atoms held. Those are the states that were stable in r²SCAN or might become so, and the hybrid hasn't tested any other charge. The valence-band top is the perfect cell's highest level, moved by r²SCAN's step from its k-point to the true top, and the gap of 4.0 eV is HSE06's by our DFT code.", "The study in r²SCAN has these doubts. The closed shell at a charge of +1 came out unstable beside a stable open one, from whose structure it wasn't started. So a lower form or spin of it may have been missed, and its energy and levels aren't settled. By this method a hole also traps itself in the perfect crystal, by 0.29 eV, so no more than the rest of its depth binds it to the defect. The hybrid ran only on its structures, so a level beside a charge of +1 isn't settled here either.", "As the Fermi level rises through the gap, the defect's charge seems to go from +2 to 0, then −1. (+2/0) isn't settled: at a charge of 0, the study in r²SCAN, with self-interaction taken out, traps its hole, and the hybrid binds it less than that study does, and by under 0.6 eV if at all, on a structure from that study. The charge of +2 may not be stable at all, since the state at a charge of 0 may lie lower. (0/−1) isn't settled: at a charge of 0, the study in r²SCAN, with self-interaction taken out, traps its hole, and the hybrid binds it less than that study does, and by under 0.6 eV if at all, on a structure from that study. Whatever that state's energy, the charges +1 and −1 cross 0.40 eV above the valence-band top and 3.61 eV below the conduction-band bottom, so the acceptor level is at least that deep.", "Counting from the valence-band top, the study from r²SCAN's energies, in the same gap, has (+2/0) unsettled at 0.23 eV; (0/−1) at 0.89 eV. That study's energy at a charge of 0 isn't plain r²SCAN's, whose self-interaction tends to spread a carrier. The trapped hole's energy is taken from its orbital, as calculated in the same structure without that carrier. Not all of that study's levels are settled.", "At a charge of −1, it has 6 O at 2.07 to 2.22 Å, where In had 6 O at 2.13 to 2.26 Å. At a charge of +2, with one unpaired electron and 76% of the atoms' spin on two O, it has 5 O at 1.91 to 2.40 Å, where In had 6 O at 2.13 to 2.26 Å (of which 1 O is now 2.42 Å away), and lies 0.5 Å off the site, and one O atom has moved 1.4 Å off its site, and two O have formed a bond of 1.44 Å.", "At a charge of +2, HSE06 leaves a force of 1.7 eV/Å, net of any in the perfect cell, on an atom, so that state might gain up to some tenths of an eV by relaxing. With self-interaction taken out, the study in r²SCAN traps a hole 0.89 eV from the valence-band top, at a charge of 0. Methods can differ by half an eV or more on such a carrier, even on one structure.", "These further numbers aren't settled. A state at a charge of 0 isn't counted, since a carrier is bound less than in r²SCAN with its self-interaction taken out. If it is counted, then by HSE06's own states, at +2, +1, 0 and −1, (+2/0) lies 0.44 eV above the valence-band top, and (0/−1) lies 0.57 eV above the valence-band top.", "HSE06 often makes so wide a gap too narrow, by a few tenths of an eV or, in the widest, by over 2 eV, so levels may lie further from one edge or both than is given, and one just inside the true gap may be missed."]}, "run_times": {"this_property": ["Our DFT code, r²SCAN single point (30 atoms, 36 k-points): 14 s on 4 vCPUs (Intel Xeon).", "Our DFT code, HSE06 single point with band energies (30 atoms, 36 k-points, bands at 2 k-points): 3.5 min on 16 vCPUs (Intel Xeon).", "Our DFT code, r²SCAN single point with band energies (30 atoms, 54 k-points, bands at 4 k-points): 11 s on 4 vCPUs (Intel Xeon 6975P-C).", "Our DFT code, r²SCAN DFPT Γ-point phonons, permittivity and Born charges with their ground state (30 atoms, 36 k-points, further k-points of its own for the field's response): 2.0 min on 16 vCPUs (Intel Xeon).", "pydefect, finite-size charge corrections, 33 runs: 2 to 5 s each on 4 vCPUs, summing to 83 s.", "Its runs, timed or not, include those on the perfect crystal, and the semilocal search for the defect's structures."]}}